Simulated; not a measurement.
{"defect": "a dangling bond on N, backed by two Si", "passivant": "F", "place": "5.4 Å into the amorphous Si₃N₄ from interface 1, the metal face, (0001), of Al₀.₂₅Ga₀.₇₅N under Si₃N₄", "stack": "Si₃N₄ on the polar faces of Al₀.₂₅Ga₀.₇₅N", "series": ["one dangling bond's passivants (at H182, a dangling bond on N, backed by two Si) in a stack of Si₃N₄ on the polar faces of Al₀.₂₅Ga₀.₇₅N, by the passivant", "F on the dangling bonds in a stack of Si₃N₄ on the polar faces of Al₀.₂₅Ga₀.₇₅N", "F, at the dangling bond that H182 leaves in a stack of Si₃N₄ on the polar faces of Al₀.₂₅Ga₀.₇₅N, and in stacks of the same bonding, by the channel's share of Al"], "model": "The clean cell has 292 atoms and is 11.5 × 11.5 Å in the plane. It repeats 12 Å of Al₀.₂₅Ga₀.₇₅N and 11 Å of amorphous Si₃N₄, with no vacuum. In the plane the Al₀.₂₅Ga₀.₇₅N has r²SCAN's lattice constant of GaN (a = 3.184 Å). About a quarter of each plane's cations are Al, at random, but its band edges are an ordered alloy's. The film is one small network of about 3.0 g/cm³, which stands in for the glass. 10% of its atoms are H, which its band edges and permittivity leave out. Interface 1 has ten Ga–N and three Al–N bonds to the film. Interface 2 has seven N–Si bonds to the film, with three threefold N atoms left unbonded to it. Both faces' bonding was chosen by counting electrons, to fill every bond and to offset the crystal's polarisation. In r²SCAN the highest filled level, which lies mostly on N in the film, is 0.5 eV over the channel's valence edge. The cell has one twofold N atom, five fourfold N atoms and one fivefold Si atom. The cell has the bonds of a model of Si₃N₄ on the polar faces of GaN. That is one of 48 networks that were annealed by switching bonds under a model of springs, with 21 H atoms on chosen sorts of site. The learned potential PET-MAD relaxed the lowest, and r²SCAN chose among eight for a low energy, a clean gap, a small field in the channel and a usual density. The cell was aged until 47 anneals and pushes with PET-MAD proposed nothing that r²SCAN put 0.01 eV lower. r²SCAN then relaxed its atoms and its period. A real interface has many local structures, and this is only one.", "method": "Plane-wave PAW DFT in our DFT code, with waves that fade out about a cutoff of 510 eV and end at 561, the one k-point (¼, ¼, ¼) and 0.01 eV of Gaussian smearing. The meta-GGA r²SCAN and the screened hybrid HSE06 each relaxed all the atoms, at a fixed lattice. The learned potential PET-MAD, which knows no charge, relaxed 11 starts of the bare defect and 40 with the passivant, and proposed their forms. Rough neutral single points, and then the relaxed states' orbitals, suggested which charges could be stable with the Fermi level between about 0.3 and 5.0 eV on HSE06's scale below. No charge past ±4 was tried, nor past ±2 in a cell that differs from the clean one only by an O atom or an added H. r²SCAN relaxed the likeliest forms, and any that were built by rule, with the charge +1, 0 or −1 when bare and 0, −1 or −2 with the passivant. In each charge that the passivated one held, it also relaxed any new form among the lowest two that another learned potential found from those forms and 32 or more distortions. For the passivated defect that search had two rounds, whose starts and forms are counted together, repeats included. The second had more and other distortions, and handed up to twice as many forms to r²SCAN. HSE06 relaxed the lowest of them, and further starts. Each charge's lowest state was then solved again with a free spin and a search for lower electronic states. A charge counts only if it stays at the defect, and its periodic images are removed by this study's own solution of Komsa and Pasquarello's model for layered dielectrics. The single points are only of the charges that HSE06 holds. So small a cell can't show a shallow level. A layer's band edges are calculated apart, in the same functional on a k-mesh, and lined up by the potential at its inner atoms. They are the bulk material's, and lack a thin layer's confinement, though a monolayer's are those of the lone sheet. A crystal's have r²SCAN's shift from spin–orbit coupling, which nothing else has, and a glass's lie in the tails of its bands. No energy has vibrations or temperature.", "known_errors": "Against 10 measured activation energies of H₂'s reaction with dangling bonds and of the H's loss, with zero-point terms, HSE06 was 0.35 eV off on average (16% of their size). That missed our marks, but beat predicting no change between like cases. The others' mean misses were: HISS 0.36 eV (17%), r²SCAN 0.39 eV (18%). At the Si and Ge of a channel, its barriers counted from H₂ in the gas were on average 0.33 eV too low (21%), and its energies to free an H atom 0.48 eV too high (18%). Some of the measured barriers count from H₂ dissolved in the oxide, which could move that first error by 0.1 eV (6%) either way. Those are all in Si, SiGe, SiC or SiO₂, and no other material's, passivant's or step's energy was checked. r²SCAN's anharmonic X–H stretches were on average 2.6% from 12 measured ones, some of them on free surfaces. That failed our check, as it did no better between like cases than predicting no change. Against 10 measured levels of dangling bonds at Si and SiC under SiO₂, HSE06 was 0.58 eV off on average (28% of the gap). That failed our check, as it did no better between like cases than predicting no change. On Si its +1/0 levels were on average 0.31 eV too low (28%), and its 0/−1 levels 0.13 eV too high (12%). On SiC those of a C adatom over a second-layer C, which may not be the measured centre, were 2.01 eV too high (62%). On the hollow site, which was tried afterwards, its +1/0 level was 0.43 eV too low (13%), and its 0/−1 level 0.92 eV too high (28%). Against 46 measured levels of main-group defects in bulk crystals, placed in the middle of such stacks' channels, HSE06 gave a value for 43, and was 0.13 eV off on average (7% of the gap). That missed our marks, but beat predicting no change between like cases. Against 24 measured levels of transition metals placed likewise, HSE06 was 0.18 eV off on average (13% of the gap). That passed our check. Against 9 measured levels in insulators, which are less surely assigned, HSE06 gave a value for 7, and was 0.54 eV off on average (8% of the insulator's calculated gap), mostly too low. That missed our marks, but beat predicting no change between like cases. Against 36 measured valence offsets at insulators, HSE06 was 0.73 eV off on average (36% of their size), mostly too low. That missed our marks, but beat predicting no change between like cases. HSE06's isotropic hyperfine couplings were a median of 22% from 9 measured ones. That missed our marks, but beat predicting no change between like cases. This stack's HSE06 barrier for holes from Al₀.₂₅Ga₀.₇₅N into amorphous Si₃N₄, at its (0001) face, is 0.83 eV (19% of the latter layer's calculated gap) under one laboratory's measurement. This stack's HSE06 barrier for electrons from Al₀.₂₅Ga₀.₇₅N into amorphous Si₃N₄, at its (0001) face, is 0.70 eV (94%) over one laboratory's measurement. At the nitride's K centre (a dangling bond on Si with three N behind it), HSE06 had the neutral's spin on that Si, as measured, at 6 of 6 sites, and the measured negative U at 2 of 6 sites (with no value at 1). The mean of its two levels was 1.22 eV too low (27% of the gap). This is no independent check. A 4×4 k-mesh moved r²SCAN's formation energies of seven defects by up to 0.03 eV (about 1%) in a stack on Si that is 12 Å wide, and a Si vacancy's by 0.18 eV (about 5%) in one of 11 Å. The search for forms had one round unless the method says two, and it can miss a lower one, above all in a glass. After one round, a harder search put some charge over 0.1 eV lower in r²SCAN in 18 of 70 random defects, by 0.55 eV on average (19% of those formation energies) and up to 1.3. After two, a third round did so in 8 of 50 others, by 0.47 eV on average (23% of those formation energies) and up to 1.0. A state with fewer than two unpaired electrons had our DFT code's light search for lower electronic states, and its standard one lowered none of 180 such states. In 139 defects, VASP's r²SCAN levels on the same structures differed by 0.02 eV on average (0.8% of the first layer's HSE06 gap). In 73 cases drawn at random, a wider search from another seed found a passivated form over 0.1 eV lower in r²SCAN for 21, by up to 3.44 eV (74% of its binding energy). In 69 cases, VASP's r²SCAN binding energy on the same structures differed by 0.03 eV on average (0.5%).", "notes": ["The stack was built round an H atom at this site, so a larger passivant may have less room than one that was there as the insulator grew.", "In each charge the search preferred forms in which the passivant stays as a cap on that atom. One with other bonds can be lower.", "In HSE06's charge −1 the passivant has left the defect's own atoms, and bonds to Si205.", "In HSE06's charge −2 the passivant has left the defect's own atoms, and bonds to Si205.", "The lone interstitial: In HSE06's charge −1 it brings the new bonds Si190–N245, Si206–N269 and Si206–F293. Charge +1 is lower in part of the gap, with holes in a new bond between two of the stack's anions beside the F.", "Where a charge has rebonded, that goes into its binding and reaction energies too.", "In HSE06 the valence band of amorphous Si₃N₄ reaches into the gap of Al₀.₂₅Ga₀.₇₅N, to 0.52 eV, so a level or a Fermi level under that lies in that band.", "With the passivant: In HSE06's charge −1 and −2 every held start rebonded, so that the defect left the site at which it was made, or spread into the glass. A level to a charge that stayed includes that rearrangement, which needn't be undone when the carrier returns.", "With the passivant: In r²SCAN charge 0 lies 1.23 eV lower, by its relaxation alone, once the defect has moved to a site nearby, which isn't counted here.", "With the passivant: A level within about 1 eV of an edge of amorphous Si₃N₄ may be that of a carrier which the glass traps by itself, beside the defect."], "conventions": "Edges, levels and orbitals count from each functional's own valence edge of Al₀.₂₅Ga₀.₇₅N, where that layer comes nearest to the bare defect, though a lone interstitial inside that layer counts from the edge at its own place. A built-in field makes that edge vary with depth, which moves any energy that changes the charge. A binding energy is what it takes to remove the passivant, and a reaction energy is negative where passivation gives energy off. An energy at an edge or at mid-gap has the Fermi level there in Al₀.₂₅Ga₀.₇₅N, and each defect in its lowest held charge. Atoms keep their numbers in the clean stack, added ones follow those, and z runs across the layers. Each near atom is at its periodic image nearest the defect, so a bond may cross the cell's edge. An IAO charge is an atom's charge in our DFT code's intrinsic atomic orbitals.", "band_edges_eV": {"HSE06": {"Al₀.₂₅Ga₀.₇₅N": {"valence": 0.0, "conduction": 3.72}, "amorphous Si₃N₄": {"valence": 0.52, "conduction": 4.97}}, "HISS": {"Al₀.₂₅Ga₀.₇₅N": {"valence": 0.0, "conduction": 4.6}, "amorphous Si₃N₄": {"valence": 0.47, "conduction": 5.74}}, "TASK": {"Al₀.₂₅Ga₀.₇₅N": {"valence": 0.0, "conduction": 3.68}, "amorphous Si₃N₄": {"valence": 0.59, "conduction": 5.1}}, "r²SCAN": {"Al₀.₂₅Ga₀.₇₅N": {"valence": 0.0, "conduction": 2.9}, "amorphous Si₃N₄": {"valence": 0.61, "conduction": 4.16}}, "G₀W₀ from HSE06, in the bulk crystal, on HSE06's scale, with no like correction to the defect's levels": {"known_error": "G₀W₀'s edges aren't shown to be better than the hybrids'. It has no vertex terms or vibrations, its gap of Si is 1.41 eV, or 26% over the 1.12 measured at room temperature, and a start from r²SCAN made seven crystals' gaps 6 to 15% narrower.", "Al₀.₂₅Ga₀.₇₅N": {"valence": -0.83, "conduction": 3.66}}}, "binding_energy_eV": {"against a free F atom": {"with both in charge 0": {"HSE06": 1.82, "HISS": 1.87, "r²SCAN": 1.87}, "with both in charge −1": {"HSE06": 3.12, "HISS": 3.24, "r²SCAN": 3.53}, "at the valence edge": {"HSE06": 0.07, "HISS": -0.22, "r²SCAN": 1.07}, "at mid-gap": {"HSE06": 3.03, "HISS": 3.15, "r²SCAN": 3.48}, "at the conduction edge": {"HSE06": 4.03, "HISS": 4.49, "r²SCAN": 4.09}}, "against interstitial F, as found at one place 4.7 Å into the amorphous Si₃N₄": {"at the valence edge, with that as the fluoride ion": {"HSE06": -0.95, "r²SCAN": -0.92}, "at mid-gap, with that as the fluoride ion": {"HSE06": 0.16, "r²SCAN": 0.04}, "at the conduction edge, with that as the fluoride ion": {"HSE06": -0.7, "r²SCAN": -0.8}, "at the valence edge, with that in its lowest charge, which in HSE06 is +1": {"HSE06": -5.94, "r²SCAN": -4.37}, "at mid-gap, with that in its lowest charge, which in HSE06 is +1": {"HSE06": -1.11, "r²SCAN": -0.51}}}, "reaction_energy_at_mid-gap_eV": {"exchanging atoms with F₂ molecules": {"HSE06": -2.26, "HISS": -2.5, "r²SCAN": -2.62}, "from HF, giving off 1/2 H₂": {"HSE06": 0.65, "HISS": 0.54, "r²SCAN": 0.2}}, "effect on the gap of Al₀.₂₅Ga₀.₇₅N": {"bare, it has a deep level in the gap; with the passivant, it has a deep level in the gap, with a charge that has rebonded": ["HSE06", "HISS", "TASK", "r²SCAN"]}, "lowest_held_charges_as_the_Fermi_level_rises_through_that_gap": {"bare": {"HSE06": ["+1", "0", "−1"], "HISS": ["+1", "0", "−1"], "TASK": ["+1", "0", "−1"], "r²SCAN": ["+1", "0", "−1"]}, "passivated": {"HSE06": ["0", "−1", "−2"], "HISS": ["0", "−1", "−2"], "TASK": ["−1", "−2"], "r²SCAN": ["−1", "−2"]}}, "charge_transition_levels_eV": {"bare": {"+1/0": {"HSE06": 1.75, "HISS": 2.09, "TASK": 0.98, "r²SCAN": 0.96}, "0/−1": {"HSE06": 1.95, "HISS": 2.39, "TASK": 1.48, "r²SCAN": 1.5}}, "passivated": {"0/−1": {"HSE06": 0.64, "HISS": 1.02, "TASK": -0.25, "r²SCAN": -0.16}, "−1/−2": {"HSE06": 2.81, "HISS": 3.35, "TASK": 2.44, "r²SCAN": 2.34}}}, "agreement_of_the_functionals": {"spread_of_the_binding_energy_at_mid-gap": "0.45 eV, or 15% of HSE06's binding energy", "all_give_the_reaction_with_the_elements_one_sign": true}, "bare_at_mid-gap_in_HSE06": [{"charge": "0", "net_spin_moment_mu_B": 1, "atoms": [{"atom": "N181", "bonds_angstrom": {"Si232": 1.683, "Si203": 1.685}, "bond_angles_degrees": [139.9], "iao_charge": -0.9, "iao_charge_in_the_clean_stack": -1.04}], "largest_move_of_a_host_atom_angstrom": {"within 5 Å": 0.13, "beyond": 0.02}, "hirshfeld_spins": {"N181": 0.58, "N281": 0.2}, "hyperfine_couplings_MHz": [{"atom": "N181", "isotope": "N-14", "isotropic": 29.3, "principal_values": [-4.3, -3.0, 95.1]}, {"atom": "Si203", "isotope": "Si-29", "isotropic": 35.5, "principal_values": [30.9, 36.8, 38.9]}, {"atom": "N281", "isotope": "N-14", "isotropic": 8.5, "principal_values": [-5.3, -5.1, 35.8]}, {"atom": "Si232", "isotope": "Si-29", "isotropic": 16.7, "principal_values": [11.7, 19.0, 19.5]}], "localised_orbitals": [{"eV": 2.77, "spin": "down", "filling": 0.0, "share_on_the_near_atoms": 0.89, "largest_shares": {"N181": 0.54, "N281": 0.2}}], "included_correction_for_periodic_images_eV": 0.0}], "passivated_in_HSE06": [{"charge": "0", "net_spin_moment_mu_B": 0, "atoms": [{"atom": "F293", "bonds_angstrom": {"N181": 1.422}, "iao_charge": -0.24}, {"atom": "N181", "bonds_angstrom": {"F293": 1.422, "Si203": 1.734, "Si232": 1.755}, "bond_angles_degrees": [102.6, 116.7, 136.5], "iao_charge": -0.58, "iao_charge_in_the_clean_stack": -1.04}], "new_bonds_angstrom": {"N181–F293": 1.42}, "largest_move_of_a_host_atom_angstrom": {"within 5 Å": 0.16, "beyond": 0.05}, "localised_orbitals": [{"eV": 5.38, "spin": "both", "filling": 0.0, "share_on_the_near_atoms": 0.42, "largest_shares": {"N181": 0.15, "F293": 0.09, "Si232": 0.05, "Si194": 0.04}}], "included_correction_for_periodic_images_eV": 0.0}, {"charge": "−1", "net_spin_moment_mu_B": 1, "atoms": [{"atom": "F293", "bonds_angstrom": {"Si205": 1.597}, "iao_charge": -0.53}, {"atom": "N181", "bonds_angstrom": {"Si232": 1.67, "Si203": 1.714}, "bond_angles_degrees": [138.9], "iao_charge": -0.85, "iao_charge_in_the_clean_stack": -1.04}, {"atom": "Si205", "bonds_angstrom": {"F293": 1.597, "N285": 1.693, "N267": 1.736, "N265": 1.757}, "bond_angles_degrees": [95.8, 100.2, 101.5, 112.1, 119.8, 120.7], "iao_charge": 1.59, "iao_charge_in_the_clean_stack": 1.47}, {"atom": "N269", "bonds_angstrom": {"Si213": 1.65, "Si218": 1.666}, "bond_angles_degrees": [134.7], "iao_charge": -1.17, "iao_charge_in_the_clean_stack": -1.09}], "new_bonds_angstrom": {"Si205–F293": 1.6}, "broken_bonds_angstrom": {"Si205–N269": 2.98}, "largest_move_of_a_host_atom_angstrom": {"within 5 Å": 0.6, "beyond": 0.16}, "hirshfeld_spins": {"N181": 0.64, "N281": 0.15}, "hyperfine_couplings_MHz": [{"atom": "F293", "isotope": "F-19", "isotropic": 153.1, "principal_values": [122.6, 124.5, 212.2]}, {"atom": "N181", "isotope": "N-14", "isotropic": 24.9, "principal_values": [-12.5, -10.7, 97.9]}, {"atom": "Si203", "isotope": "Si-29", "isotropic": 34.3, "principal_values": [31.6, 34.8, 36.4]}, {"atom": "Si232", "isotope": "Si-29", "isotropic": 30.7, "principal_values": [27.1, 32.3, 32.6]}], "localised_orbitals": [{"eV": 3.67, "spin": "down", "filling": 0.0, "share_on_the_near_atoms": 0.91, "largest_shares": {"N181": 0.58, "N281": 0.14}}], "included_correction_for_periodic_images_eV": 0.1, "near_atoms_angstrom": {"F293": [0.16, -1.01, 0.2], "N181": [-0.57, 1.09, -0.39], "Si203": [0.17, 0.47, -1.81], "Si232": [-0.24, 2.18, 0.83], "Si205": [0.13, -2.57, -0.16], "N250": [0.96, 1.55, 1.9], "N292": [-0.75, -0.37, 2.5], "Si220": [0.89, 0.04, 2.7], "N241": [1.83, -0.2, -2.16], "N291": [-1.23, -0.12, -2.57], "N268": [2.12, -0.79, 1.93], "N281": [0.5, 2.04, -2.25], "N285": [-1.13, -2.59, -1.29], "N267": [1.78, -2.65, -0.71], "Si191": [1.61, 2.7, -1.07], "Si216": [-0.76, -2.09, 2.61], "N258": [-1.54, 2.38, 1.95], "N283": [0.62, 3.46, 0.12], "N265": [-0.34, -3.28, 1.38], "Si213": [1.84, -4.27, -1.32], "N269": [0.55, -4.61, -2.3], "Si218": [0.02, -4.04, -3.77]}}, {"charge": "−2", "net_spin_moment_mu_B": 0, "atoms": [{"atom": "F293", "bonds_angstrom": {"Si205": 1.579}, "iao_charge": -0.53}, {"atom": "N181", "bonds_angstrom": {"Si232": 1.609, "Si203": 1.661}, "bond_angles_degrees": [129.6], "iao_charge": -1.18, "iao_charge_in_the_clean_stack": -1.04}, {"atom": "Si205", "bonds_angstrom": {"F293": 1.579, "N285": 1.695, "N267": 1.737, "N265": 1.766}, "bond_angles_degrees": [95.8, 98.5, 102.4, 112.8, 120.1, 120.2], "iao_charge": 1.6, "iao_charge_in_the_clean_stack": 1.47}, {"atom": "N269", "bonds_angstrom": {"Si213": 1.643, "Si218": 1.649}, "bond_angles_degrees": [136.7], "iao_charge": -1.18, "iao_charge_in_the_clean_stack": -1.09}], "new_bonds_angstrom": {"Si205–F293": 1.58}, "broken_bonds_angstrom": {"Si205–N269": 2.94}, "largest_move_of_a_host_atom_angstrom": {"within 5 Å": 0.61, "beyond": 0.2}, "localised_orbitals": [{"eV": 1.18, "spin": "both", "filling": 1.0, "share_on_the_near_atoms": 0.54, "largest_shares": {"N181": 0.29, "N269": 0.11, "N261": 0.07}}, {"eV": 2.12, "spin": "both", "filling": 1.0, "share_on_the_near_atoms": 0.87, "largest_shares": {"N181": 0.55, "N281": 0.12}}], "included_correction_for_periodic_images_eV": 0.44}], "higher_forms_with_the_passivant": {"charge 0": {"r²SCAN": [{"eV_higher": 1.88, "net_spin_moment_mu_B": 0, "new_bonds_angstrom": {"N181–F293": 1.46, "Si193–Si203": 2.29, "Si201–N281": 1.88, "N241–N281": 1.51}, "broken_bonds_angstrom": {"Si193–N281": 3.25, "Si203–N241": 2.82}}]}}, "run_times": ["r²SCAN relaxation in our DFT code, 32 runs (291 to 293 atoms): 58 to 2,036 s each on 16 vCPUs (AMD EPYC, AMD EPYC 9755, Intel Xeon, Intel Xeon 6975P-C).", "search of the defect's forms with the learned potential PET-MAD, 5 runs (291 to 293 atoms): 204 to 1,302 s each on 16 vCPUs (AMD EPYC, Intel Xeon).", "r²SCAN single point with a search for lower states in our DFT code, 7 runs (291 to 293 atoms): 137 to 574 s each on 16 vCPUs (AMD EPYC, Intel Xeon, Intel Xeon 6975P-C).", "r²SCAN rough single points on the proposed forms in our DFT code, 12 runs (291 to 293 atoms): 87 to 304 s each on 16 vCPUs (AMD EPYC, AMD EPYC 9755, Intel Xeon, Intel Xeon 6975P-C).", "HSE06 relaxation in our DFT code, 5 runs (291 to 293 atoms): 342 to 1,275 s each on 16 vCPUs (AMD EPYC, Intel Xeon, Intel Xeon 6975P-C, Intel Xeon Platinum 8259CL).", "HSE06 single point with a search for lower states in our DFT code (292 atoms): 37 s on one H200.", "HSE06 relaxation in our DFT code, 2 runs (291 to 293 atoms): 501 to 774 s each on 32 vCPUs (AMD EPYC).", "HSE06 single point with a search for lower states in our DFT code, 6 runs (291 to 293 atoms): 611 to 1,239 s each on 32 vCPUs (AMD EPYC, AMD EPYC 9755, Intel Xeon).", "HISS single point with a search for lower states in our DFT code, 3 runs (291 atoms): 732 to 1,007 s each on 32 vCPUs (AMD EPYC, Intel Xeon).", "HISS single point with a search for lower states in our DFT code (292 atoms): 59 s on one H200.", "TASK single point with a search for lower states in our DFT code, 4 runs (291 to 292 atoms): 134 to 313 s each on 16 vCPUs (AMD EPYC, Intel Xeon 6975P-C).", "r²SCAN relaxation in our DFT code, 8 runs (292 atoms): 14 to 28 s each on one H100.", "relaxations with a learned potential, and not DFT, 12 runs (292 to 293 atoms): 8 to 32 s each on one shared H100.", "r²SCAN single point with a search for lower states in our DFT code, 3 runs (292 atoms): 12 to 16 s each on one H100.", "HSE06 relaxation in our DFT code, 4 runs (292 atoms): 18 to 43 s each on one H100.", "HSE06 single point with a search for lower states in our DFT code, 3 runs (292 atoms): 36 to 48 s each on one H100.", "HISS single point with a search for lower states in our DFT code, 3 runs (292 atoms): 50 to 62 s each on one H100.", "TASK single point with a search for lower states in our DFT code, 3 runs (292 atoms): 15 to 18 s each on one H100."]}